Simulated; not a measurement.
{"formula": "CaLu2O4", "space_group": "Fd-3m", "property": "Seebeck coefficient against doping and temperature", "of": {"carriers": "holes"}, "method": {"name": "Boltzmann equation at a constant relaxation time, on r²SCAN's bands with spin–orbit coupling", "program": "The DFT code and BoltzTraP2 26.3.1", "known_error": "In our only tests with gaps over 1 eV in r²SCAN, on three oxides and TiCoSb, whose gaps reach 2.2 eV, it fell short of all 14 measured coefficients, typically by a third."}, "notes": ["r²SCAN puts lutetium's filled 4f level too high, which may make the holes too heavy. In our tests on 66 wide-gap oxides of Lu, their conductivity mass in r²SCAN was typically 1.5 times that on HSE06's bands, and in 20 it was over twice that.", "BoltzTraP2 interpolated the bands from 39 k-points that symmetry leaves distinct, and misses further points near the edges by about 1 meV.", "Each mass is that of one parabolic band with as many holes and the same conductivity or Seebeck coefficient.", "While one sign of carrier conducts, the coefficient depends on how the relaxation time changes with energy, and not on its length. The second set of values has scattering in proportion to the density of states, which in doped crystals missed measurements by more, nearly always falling short, and sometimes had the wrong sign.", "Doping only moves the Fermi level in the static crystal's bands, which is crude at 10²¹ per cm³. Phonon drag and polarons are left out, and whether the crystal can be so doped or so heated isn't calculated.", "The remaining notes are on the crystal's structure and ground state.", "The gap in r²SCAN is typically 20 to 30% too narrow, by our tests."], "caution": "Some of these results are doubtful; see the notes after them.", "structure": {"origin_choice": 2, "cell": {"a": 9.426}, "sites": [["Ca", "8a", 0.125, 0.125, 0.125], ["Lu", "16d", 0.5, 0.5, 0.5], ["O", "32e", 0.2638, 0.2638, 0.2638]], "relaxed_in": "r²SCAN", "starting_structure": "a calculated one from the Open Quantum Materials Database"}, "values": {"net_doping_per_cm3": [1e+18, 1e+19, 1e+20, 1e+21], "seebeck_coefficient_microvolt_per_K": {"300 K": [715, 517, 327, 170], "600 K": [826, 628, 430, 238], "900 K": [871, 672, 474, 278]}, "seebeck_coefficient_with_scattering_by_density_of_states_microvolt_per_K": {"300 K": [577, 379, 190, 56], "600 K": [728, 530, 334, 157], "900 K": [801, 602, 405, 215]}, "conductivity_over_relaxation_time_1e18_per_ohm_m_s": {"300 K": [0.0047, 0.047, 0.45, 3.6], "600 K": [0.0028, 0.028, 0.28, 2.6], "900 K": [0.0021, 0.021, 0.21, 2.0]}, "fermi_level_below_the_valence_band_top_eV": {"300 K": [-0.14, -0.08, -0.02, 0.05], "600 K": [-0.37, -0.25, -0.13, 0.0], "900 K": [-0.62, -0.44, -0.26, -0.07]}, "conductivity_mass_in_electron_masses": {"300 K": [6.0, 6.1, 6.3, 7.9], "600 K": [10, 10, 10, 11], "900 K": [13, 13, 13, 14]}, "seebeck_mass_in_electron_masses": {"300 K": [5.6, 5.6, 5.9, 7.3], "600 K": [6.6, 6.6, 6.6, 6.6], "900 K": [6.2, 6.2, 6.2, 6.1]}, "highest_power_factor_over_relaxation_time_1e10_W_per_m_K2_s": {"300 K": 10, "600 K": 15, "900 K": 16}, "doping_at_that_power_factor_per_cm3": {"300 K": 1e+21, "600 K": 1e+21, "900 K": 1e+21}, "seebeck_coefficient_at_that_power_factor_microvolt_per_K": {"300 K": 170, "600 K": 238, "900 K": 278}, "gap_of_these_bands_eV": 3.95}, "ground_state": {"method": "r²SCAN", "program": "dft", "energy_above_hull_meV_per_atom": 36, "magnetic_order": "none"}, "notes_on_the_results": {"notes": ["The holes are so heavy that they may hop rather than move in bands, which the calculation assumes.", "The bands have a gap of 3.95 eV, against a gap of 4.24 eV without spin–orbit coupling.", "Within 0.3 eV of their top, the valence bands have maxima at Γ (one valley), at X (3 valleys, 0.12 eV lower), at Γ (one valley, 0.20 eV lower) and at Γ (one valley, 0.23 eV lower). Valleys with a barrier of under 15 meV between them count as one.", "The highest power factor is sought among the dopings of 10¹⁷ to 10²¹ per cm³ that give the coefficient the carriers' own sign, and leave the Fermi level within 0.5 eV of the gap. At 300, 600 and 900 K it is still rising at one of those limits."]}, "run_times": {"this_property": ["r²SCAN+SOC single point with band energies, 3 runs (14 atoms, 4×4×4 k-mesh): from 5 s (bands at 10 k-points) to 23 s (bands at 16 k-points) on 16 vCPUs, summing to 40 s.", "BoltzTraP2, band interpolation and Boltzmann transport (14 atoms, 21 bands, 39 irreducible k-points): 10 s on 4 vCPUs (AMD EPYC).", "BoltzTraP2, band interpolation and search for valleys (14 atoms, 21 bands, 39 irreducible k-points): 4 s on 4 vCPUs (AMD EPYC).", "Together these used 12 vCPU-minutes."]}}